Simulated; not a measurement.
{"formula": "RuIrGa2", "space_group": "P4/mmm", "property": "electric field gradients and quadrupole couplings", "method": {"name": "r²SCAN", "program": "dft", "known_error": "These runs use's own PAW data, which differ from the ground state's."}, "notes": ["The gradients are for atoms at rest. Vzz is the tensor's principal value of largest size. A coupling is the size of eQVzz/h, for the isotope's tabulated quadrupole moment Q (Stone, IAEA, INDC(NDS)-0833, 2021).", "Spin–orbit coupling is left out, which can move the gradients at and beside Ir. In our tests it moved some heavy elements' by next to nothing, and Bi's in Bi₂Se₃ by over half."], "caution": "Some of these results are doubtful; see the notes after them.", "structure": {"cell": {"a": 3.005, "c": 6.025}, "sites": [["Ru", "1a", 0, 0, 0], ["Ir", "1b", 0, 0, 0.5], ["Ga", "2h", 0.5, 0.5, 0.2422]], "relaxed_in": "r²SCAN", "starting_structure": "a calculated one from the Open Quantum Materials Database"}, "values": {"sites": {"Ru": {"Vzz_1e21_V_per_m2": 2.45, "asymmetry": 0.0, "isotope": "101Ru", "quadrupole_coupling_size_MHz": 27.2, "highest_NQR_line_MHz": 8.17}, "Ir": {"Vzz_1e21_V_per_m2": -6.57, "asymmetry": 0.0, "Vzz_axis": "along c", "isotope": "191Ir", "quadrupole_coupling_size_MHz": 130, "highest_NQR_line_MHz": 64.9}, "Ga": {"Vzz_1e21_V_per_m2": 0.21, "asymmetry": 0.0, "isotope": "69Ga", "quadrupole_coupling_size_MHz": 0.861, "highest_NQR_line_MHz": 0.43}}}, "ground_state": {"method": "r²SCAN", "program": "dft", "energy_above_hull_meV_per_atom": 27, "magnetic_order": "none"}, "notes_on_the_results": {"notes": ["By Löwdin's projections in the DFT code, Ir's d orbitals hold 8.12 electrons, and dxy + dx²−y² − (dxz + dyz)/2 − dz² is −0.02, with z along the axis of Vzz. These counts move charge from anions to cations, so they compare only between sites with like neighbours, and to about 0.03 electron. A positive imbalance makes Vzz more positive, but uneven p orbitals, which aren't counted, often outweigh it.", "The gradient at Ir is less sure than the known error says.", "At Ru and Ga, a coarser mesh of k-points may change the gradient by up to a quarter, or by 0.04 × 10²¹ V/m² where it is small.", "The remaining notes are on the crystal's structure and ground state.", "The crystal lies 27 meV per atom above another structure of this formula, one from the Materials Project in space group Fm-3m."]}, "run_times": {"this_property": ["r²SCAN single point with electric field gradients (4 atoms, 17,576 k-points): 2.3 min on 4 vCPUs (Intel Xeon).", "r²SCAN single point with electric field gradients on a coarser k-mesh as a check (4 atoms, 7,056 k-points): 2.0 min on 4 vCPUs (Intel Xeon).", "r²SCAN single point (4 atoms, 3,872 k-points): 28 s on 4 vCPUs (Intel Xeon).", "Together these used 19 vCPU-minutes."]}}